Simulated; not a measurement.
{"material": "amorphous Hf₀.₇Al₀.₃O₁.₈₅ on monolayer WSe₂", "family": "amorphous insulators on monolayer channels", "design": {"channel": "WSe2", "host": "Hf", "guest": "Al", "share": 0.3, "nitrogen": 0}, "what": "one cell of amorphous Hf₀.₇Al₀.₃O₁.₈₅", "formula": "Al12Hf28O74", "method": "Quenched from the melt with the learned potential PET-MAD, which also gave the vibrations, and relaxed with its cell in r²SCAN (our DFT code). The gap with vibrations is from one snapshot, so its difference from the gap at rest is noisy. A gap is at Γ. It passes over one filled level for every 20 anions, and up to as many empty ones that are spread over fewer than ten atoms. The optical permittivity is from r²SCAN in VASP.", "check_against_measurements": {"summary": "This method failed its check, against 20 barriers for holes by photoemission on MoS₂ and WS₂ of one or more layers. A change of insulator was 1.31 eV off (root mean square), where 0.5 was allowed and predicting no change gives 1.28. The values were 1.0 eV off, and the worst, one each of TiO₂ and ZnO, 2.5 eV. Three changes of channel on silica were 0.95 eV off, against 0.57. Six conduction edges by internal photoemission were from 0.4 eV too low to 1.4 eV too high. These figures are from before hydrogen was tethered to the anions in the melt. The channel's gap, which the barrier for electrons subtracts, is unchecked, as are the density, the permittivity and the bonds.", "properties": {}}, "caveats": ["By our own rule, a cell is partly crystallised if its cations' strongest Bragg peak is over half a perfect crystal's. Glassy ones have 0.15 to 0.4 of it, and some lie between.", "The hybrid's gaps of these glasses can miss those of real films by about 2 eV either way. Silica's is 9.9 eV against a measured 8.9 (Afanas'ev and Stesmans, 2000)."], "quench_ps": 13.8, "partly_crystallised": false, "density_g_cm3": 7.673, "optical_permittivity_zz": 3.814, "gap_ev": {"r2scan": 4.556, "hse06": 5.672, "dielectric_dependent_pbe0": 6.554, "dielectric_dependent_pbe0_with_vibrations": 6.435}, "cations": {"Al": {"anions_around": 4.667, "median_bond_angstrom": 1.807}, "Hf": {"anions_around": 6.393, "median_bond_angstrom": 2.109}}, "largest_force_left_ev_angstrom": 0.047, "structure_from_learned_potential": {"lattice_angstrom": [[11.221, 0.0, 0.0], [0.0, 11.221, 0.0], [0.0, 0.0, 11.221]], "sites_fractional": [["O", 0.1035, 0.2185, 0.3939], ["O", 0.6016, 0.4206, 0.908], ["O", 0.3983, 0.9972, 0.0563], ["Hf", 0.8738, 0.9759, 0.2714], ["O", 0.0746, 0.126, 0.1712], ["Hf", 0.1828, 0.3123, 0.9033], ["Hf", 0.9641, 0.9458, 0.5505], ["O", 0.0967, 0.5444, 0.448], ["Hf", 0.9618, 0.6579, 0.3884], ["O", 0.2791, 0.4465, 0.9907], ["O", 0.8044, 0.6685, 0.0831], ["O", 0.9249, 0.7903, 0.9009], ["O", 0.7984, 0.6069, 0.3079], ["O", 0.7912, 0.4937, 0.7753], ["O", 0.5332, 0.8195, 0.068], ["Hf", 0.1992, 0.7666, 0.6079], ["Al", 0.39, 0.1628, 0.7323], ["Hf", 0.7711, 0.8335, 0.8165], ["O", 0.9119, 0.7959, 0.2733], ["Hf", 0.3012, 0.3198, 0.1533], ["O", 0.6797, 0.3164, 0.157], ["Al", 0.1418, 0.0795, 0.3171], ["Al", 0.9073, 0.1587, 0.8722], ["Hf", 0.5658, 0.2733, 0.5609], ["O", 0.0252, 0.9878, 0.3772], ["O", 0.9799, 0.4781, 0.6827], ["O", 0.1579, 0.725, 0.7881], ["O", 0.8973, 0.3325, 0.5118], ["Hf", 0.9431, 0.4679, 0.8684], ["O", 0.2669, 0.7088, 0.4448], ["O", 0.503, 0.9437, 0.4329], ["O", 0.5994, 0.5748, 0.1262], ["Al", 0.0229, 0.2329, 0.5287], ["O", 0.711, 0.9274, 0.1854], ["O", 0.3964, 0.8414, 0.2593], ["O", 0.8413, 0.4187, 0.0167], ["Hf", 0.6046, 0.5137, 0.7658], ["O", 0.8599, 0.1807, 0.0246], ["Al", 0.8252, 0.2837, 0.3769], ["O", 0.2943, 0.19, 0.2692], ["O", 0.0019, 0.2908, 0.86], ["Al", 0.5021, 0.5191, 0.2372], ["O", 0.956, 0.9386, 0.1082], ["O", 0.4611, 0.3714, 0.1917], ["O", 0.3871, 0.6008, 0.2995], ["Hf", 0.6747, 0.5984, 0.451], ["Hf", 0.6967, 0.2919, 0.9791], ["Al", 0.8396, 0.4601, 0.6107], ["Al", 0.5715, 0.272, 0.2797], ["O", 0.6231, 0.4678, 0.3274], ["O", 0.1119, 0.9153, 0.6722], ["O", 0.2962, 0.4399, 0.4827], ["Hf", 0.4768, 0.7981, 0.7734], ["O", 0.8268, 0.8858, 0.6582], ["Hf", 0.7588, 0.4911, 0.1748], ["Hf", 0.4457, 0.7582, 0.4227], ["O", 0.2668, 0.0523, 0.4265], ["O", 0.6057, 0.9174, 0.7174], ["O", 0.2679, 0.5904, 0.6508], ["O", 0.5341, 0.1132, 0.2264], ["O", 0.2773, 0.6518, 0.0549], ["O", 0.4261, 0.0326, 0.8184], ["O", 0.0978, 0.3507, 0.0771], ["O", 0.5879, 0.1507, 0.975], ["Hf", 0.9538, 0.256, 0.1506], ["Al", 0.2504, 0.5574, 0.3736], ["O", 0.0531, 0.6371, 0.2169], ["O", 0.7652, 0.2026, 0.8204], ["O", 0.1725, 0.0198, 0.9478], ["O", 0.4424, 0.6129, 0.7969], ["O", 0.634, 0.7622, 0.5309], ["Hf", 0.9637, 0.7539, 0.095], ["O", 0.6773, 0.2543, 0.4059], ["Al", 0.3928, 0.5169, 0.5832], ["O", 0.1677, 0.462, 0.8036], ["Hf", 0.657, 0.9365, 0.5364], ["O", 0.8844, 0.3845, 0.265], ["O", 0.1327, 0.8268, 0.0357], ["Hf", 0.6247, 0.0876, 0.7931], ["O", 0.0281, 0.5833, 0.9787], ["O", 0.6474, 0.702, 0.7991], ["O", 0.6452, 0.1121, 0.6042], ["O", 0.9673, 0.1107, 0.5972], ["O", 0.4946, 0.601, 0.5098], ["Hf", 0.3273, 0.827, 0.0888], ["O", 0.9528, 0.017, 0.8411], ["O", 0.3547, 0.7993, 0.9012], ["Hf", 0.3912, 0.0185, 0.3005], ["O", 0.0352, 0.7715, 0.5101], ["Hf", 0.2855, 0.2438, 0.454], ["O", 0.6905, 0.9541, 0.9225], ["O", 0.2589, 0.1903, 0.8033], ["O", 0.8043, 0.9532, 0.4388], ["O", 0.4638, 0.2777, 0.407], ["O", 0.8453, 0.5931, 0.5214], ["Hf", 0.148, 0.5347, 0.1058], ["Hf", 0.2779, 0.6118, 0.8688], ["Hf", 0.1388, 0.4677, 0.6118], ["Al", 0.1089, 0.9876, 0.0939], ["O", 0.1531, 0.2942, 0.5957], ["Al", 0.321, 0.0766, 0.9372], ["O", 0.3007, 0.2135, 0.0147], ["O", 0.3905, 0.1848, 0.5831], ["O", 0.4765, 0.4181, 0.6633], ["O", 0.3785, 0.8102, 0.6259], ["O", 0.6802, 0.4416, 0.5854], ["O", 0.8681, 0.1602, 0.2866], ["Hf", 0.5836, 0.0029, 0.0768], ["Hf", 0.0753, 0.8901, 0.8514], ["O", 0.5288, 0.2307, 0.7534], ["O", 0.2213, 0.9641, 0.2056], ["Hf", 0.6611, 0.747, 0.1645], ["O", 0.2176, 0.4521, 0.2517], ["O", 0.5923, 0.7127, 0.3213]]}, "structure_after_r2scan": {"lattice_angstrom": [[11.247, -0.024, 0.032], [-0.024, 11.278, -0.157], [0.032, -0.157, 11.101]], "sites_fractional": [["O", 0.1045, 0.218, 0.3969], ["O", 0.6026, 0.4183, 0.9071], ["O", 0.3983, 0.0001, 0.0622], ["Hf", 0.8695, 0.9736, 0.2733], ["O", 0.0782, 0.1271, 0.1711], ["Hf", 0.1837, 0.3122, 0.8981], ["Hf", 0.9663, 0.9495, 0.5531], ["O", 0.0978, 0.5486, 0.4509], ["Hf", 0.9628, 0.6593, 0.3902], ["O", 0.2797, 0.4476, 0.9883], ["O", 0.8007, 0.6701, 0.0827], ["O", 0.9233, 0.7881, 0.9], ["O", 0.8015, 0.6045, 0.3091], ["O", 0.7922, 0.4902, 0.7773], ["O", 0.5318, 0.8202, 0.0511], ["Hf", 0.201, 0.768, 0.6101], ["Al", 0.3902, 0.1575, 0.7323], ["Hf", 0.7735, 0.8343, 0.8151], ["O", 0.9116, 0.796, 0.2765], ["Hf", 0.2999, 0.318, 0.1549], ["O", 0.6795, 0.3154, 0.1556], ["Al", 0.1417, 0.0787, 0.3189], ["Al", 0.9099, 0.158, 0.8645], ["Hf", 0.566, 0.2735, 0.5631], ["O", 0.0239, 0.9899, 0.3783], ["O", 0.9806, 0.4835, 0.6818], ["O", 0.1511, 0.7222, 0.7851], ["O", 0.8973, 0.3313, 0.5144], ["Hf", 0.9458, 0.468, 0.8676], ["O", 0.2687, 0.7083, 0.4459], ["O", 0.5017, 0.9411, 0.4321], ["O", 0.5985, 0.5693, 0.1207], ["Al", 0.0232, 0.2343, 0.5334], ["O", 0.7067, 0.9229, 0.1854], ["O", 0.397, 0.8396, 0.2543], ["O", 0.8411, 0.4191, 0.0149], ["Hf", 0.6059, 0.5151, 0.7694], ["O", 0.8643, 0.1826, 0.0199], ["Al", 0.8254, 0.2833, 0.3768], ["O", 0.2978, 0.1912, 0.2703], ["O", 0.0032, 0.2904, 0.8535], ["Al", 0.5025, 0.5181, 0.2347], ["O", 0.9541, 0.9375, 0.1098], ["O", 0.4598, 0.3695, 0.1917], ["O", 0.3859, 0.598, 0.2976], ["Hf", 0.676, 0.5978, 0.4513], ["Hf", 0.6986, 0.2923, 0.9762], ["Al", 0.8397, 0.4627, 0.6122], ["Al", 0.5718, 0.2758, 0.2806], ["O", 0.6226, 0.467, 0.3241], ["O", 0.1162, 0.9176, 0.6742], ["O", 0.2959, 0.4416, 0.4828], ["Hf", 0.4778, 0.7994, 0.7806], ["O", 0.8283, 0.8885, 0.6581], ["Hf", 0.7584, 0.4902, 0.1746], ["Hf", 0.4468, 0.7559, 0.418], ["O", 0.2675, 0.0537, 0.4257], ["O", 0.6051, 0.9158, 0.7155], ["O", 0.273, 0.5909, 0.6557], ["O", 0.5363, 0.1139, 0.2297], ["O", 0.2755, 0.6537, 0.0567], ["O", 0.4265, 0.0311, 0.8209], ["O", 0.098, 0.35, 0.0731], ["O", 0.5909, 0.1502, 0.976], ["Hf", 0.9563, 0.254, 0.1501], ["Al", 0.2502, 0.5567, 0.3746], ["O", 0.0541, 0.6382, 0.2192], ["O", 0.767, 0.2002, 0.8163], ["O", 0.1747, 0.0151, 0.9504], ["O", 0.4448, 0.6157, 0.8045], ["O", 0.6378, 0.7629, 0.5228], ["Hf", 0.9619, 0.7508, 0.0965], ["O", 0.6775, 0.2565, 0.4062], ["Al", 0.3961, 0.5171, 0.5836], ["O", 0.1627, 0.465, 0.8053], ["Hf", 0.6549, 0.9365, 0.5349], ["O", 0.8833, 0.3824, 0.2651], ["O", 0.1287, 0.8252, 0.0361], ["Hf", 0.6253, 0.087, 0.7913], ["O", 0.0265, 0.5849, 0.9835], ["O", 0.6502, 0.7026, 0.7979], ["O", 0.6447, 0.1111, 0.6026], ["O", 0.9713, 0.1145, 0.6066], ["O", 0.4952, 0.6025, 0.5098], ["Hf", 0.3188, 0.8293, 0.0865], ["O", 0.9533, 0.0137, 0.8426], ["O", 0.343, 0.8018, 0.8987], ["Hf", 0.3921, 0.0176, 0.2993], ["O", 0.0359, 0.7761, 0.5107], ["Hf", 0.287, 0.2454, 0.4574], ["O", 0.6916, 0.956, 0.921], ["O", 0.2564, 0.1854, 0.7988], ["O", 0.8046, 0.9576, 0.4423], ["O", 0.4643, 0.2844, 0.4104], ["O", 0.8457, 0.5939, 0.5244], ["Hf", 0.149, 0.5339, 0.1063], ["Hf", 0.2763, 0.6134, 0.8676], ["Hf", 0.1404, 0.4715, 0.6131], ["Al", 0.1057, 0.9862, 0.0954], ["O", 0.1543, 0.2987, 0.599], ["Al", 0.321, 0.0744, 0.9407], ["O", 0.2996, 0.2148, 0.0113], ["O", 0.3924, 0.1836, 0.5826], ["O", 0.4766, 0.4191, 0.6646], ["O", 0.3795, 0.8099, 0.6337], ["O", 0.6802, 0.4445, 0.5858], ["O", 0.8691, 0.1585, 0.2853], ["Hf", 0.5842, 0.0036, 0.0757], ["Hf", 0.0745, 0.8874, 0.8521], ["O", 0.5275, 0.2284, 0.7555], ["O", 0.2187, 0.9624, 0.2064], ["Hf", 0.651, 0.7445, 0.1537], ["O", 0.2136, 0.4513, 0.2521], ["O", 0.5899, 0.7054, 0.3142]]}, "run_times": ["r²SCAN and HSE06 on the channel in our DFT code, 2 runs (3 to 12 atoms): 24 to 45 s each on 16 vCPUs (AMD EPYC, Intel Xeon).", "melt, quench and vibrations of the glass with PET-MAD, 6 runs (114 atoms): 2,317 to 2,909 s each on 4 vCPUs (AMD EPYC).", "r²SCAN relaxation of the glass in our DFT code, 6 runs (114 atoms): 196 to 564 s each on 16 vCPUs (AMD EPYC, Intel Xeon).", "levels of the glass in our DFT code, once with HSE06 and twice with dielectric-dependent PBE0, 6 runs (114 atoms): 466 to 752 s each on 16 vCPUs (AMD EPYC).", "melt and quench of the film with PET-MAD, 16 runs (143 atoms): 2,256 to 2,747 s each on 4 vCPUs (AMD EPYC).", "relaxation of the sheet on the film with PET-MAD and D3, 16 runs (179 atoms): 626 to 831 s each on 4 vCPUs (AMD EPYC).", "r²SCAN+rVV10 relaxation of the stack in our DFT code, 16 runs (179 atoms): 113 to 204 s each on 16 vCPUs (AMD EPYC, Intel Xeon)."]}